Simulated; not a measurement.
{"formula": "Ba3Cr2WO9", "space_group": "P6_3/mmc", "property": "surface energy and band edges", "of": {"face": "(1 0 -1 2)", "termination": "Ba (out of BaO2), with half a plane of Ba at 0.15 Å, 2 O (out of BaO2) at 0.26 Å, Cr at 0.77 Å, 2 O at 0.89 Å, O at 1.51 Å, Ba at 1.65 Å, Cr2W2O8 at 2.17 Å, Ba at 2.69 Å, O at 2.83 Å, 2 O at 3.45 Å, Cr at 3.57 Å and BaO2 at 4.07 Å beneath it as cut"}, "method": {"name": "r²SCAN+U (U = 1 eV on Cr and 3 eV on W) on a slab, with HSE06 for the band edges that are marked so", "program": "dft", "known_error": "Magnets with a gap are untested, and on ten faces of other crystals ionisation energies were on average 0.8 eV too low in r²SCAN and 0.4 eV off in HSE06, and up to 1.7 and 1.1 too low. No slab in those tests had a U."}, "notes": ["The slab was started in the crystal's magnetic order, and no other was tried at the face.", "The band edges are the crystal's own, and leave out the face's states in the gap.", "The moments are sizes, for each element's outermost atoms, however deep those lie. Each is within a sphere whose radius is about 0.4 of its atom's shortest bond, so a change in that bond at the face changes the value by that alone.", "The cut isn't flat, but goes round some atoms.", "The cut breaks 28.5 Ba–O (2.76 to 3.05 Å) and 6.1 Cr–O (2.06 Å) bonds per nm², for the two new faces together.", "With a U, the d or f electrons at a face may have several states, and no other was sought.", "The slab is bare and stoichiometric. A learned potential (PET-OMat) chose its cut and starting positions, from which r²SCAN+U relaxed it, with its middle held. A reconstruction may have been missed.", "The values leave out spin–orbit coupling.", "The remaining notes are on the crystal's structure and ground state.", "In our tests on oxides, the gap in r²SCAN with a U missed measured ones by 0.5 eV on average, and was about as often too wide as too narrow.", "r²SCAN+U can choose the wrong magnetic order, or give one to a crystal that really has none."], "values": {"surface_energy_J_per_m2": 1.27, "ionisation_energy_eV": 3.51, "electron_affinity_eV": 1.24, "ionisation_energy_hse06_eV": 4.3, "electron_affinity_hse06_eV": 1.02, "gap_at_face_eV": 1.47, "filled_surface_states_above_valence_top_eV": 0.19, "empty_surface_states_below_conduction_bottom_eV": 0.62, "tensile_surface_stress_averaged_over_directions_N_per_m": 0.0, "outer_atoms_move_out_from_slab_middle_A": {"Ba": -0.26}, "moment_within_spheres_of_topmost_atoms_μB": {"Cr": 2.12}, "their_moment_within_spheres_in_the_crystal_μB": {"Cr": 2.33}}, "structure": {"cell": {"a": 5.711, "c": 14.037}, "sites": [["Ba", "2b", 0, 0, 0.25], ["Ba", "4f", "1/3", "2/3", 0.1019], ["Cr", "4f", "1/3", "2/3", 0.66], ["W", "2a", 0, 0, 0], ["O", "6h", 0.5162, 0.0324, 0.25], ["O", "12k", 0.1603, 0.3206, 0.5782]], "relaxed_in": "r²SCAN+U (U = 1 eV on Cr and 3 eV on W)", "starting_structure": "a calculated one from the Materials Project", "slab": {"atoms": 180, "thickness_A": 24.3, "surface_cell": {"a": 5.71, "b": 17.17, "gamma": 90.0}}}, "ground_state": {"method": "r²SCAN+U", "program": "dft", "energy_above_hull_meV_per_atom": 0, "magnetic_order": "antiferromagnetic"}, "notes_on_the_results": {"notes": ["Another cut of this face gives 1.3 J/m²."]}, "run_times": {"this_property": ["The learned potential PET-OMat, first guess at the structure, which DFT may not use (60 atoms): 11 s on 4 vCPUs (Intel Xeon).", "The learned potential PET-OMat, screening and relaxations of candidate slabs, 6 runs: from 10 s (at most 96 atoms) to 11 min (at most 200 atoms, 8 faces) on 16 vCPUs, summing to 19 min.", "r²SCAN+U relaxation in a fixed cell, 8 runs (spin-polarised, cell with vacuum): from 2.7 min (120 atoms, 4 k-points, 8 steps) to 6.5 min (180 atoms, 4 k-points, 7 steps) on 16 vCPUs (AMD EPYC), summing to 35 min.", "r²SCAN+U single point, 15 runs (spin-polarised): from 25 s (60 atoms, 24 k-points) to 10 min (180 atoms, 8 k-points, cell with vacuum) on 16 vCPUs, summing to 45 min.", "r²SCAN+U single point with band energies, 5 runs (spin-polarised): from 13 s (60 atoms, 18 k-points, bands at 1 k-point) to 37 min (180 atoms, 8 k-points, bands at 18 k-points, cell with vacuum) on 16 vCPUs, summing to 78 min.", "HSE06 single point with band energies (60 atoms, 8 k-points, bands at 4 k-points, spin-polarised): 4.5 min on 32 vCPUs (Intel Xeon).", "HSE06 single point, 4 runs (120 atoms, spin-polarised, cell with vacuum): from 7.9 min (2 k-points) to 24 min (3 k-points) on 16 vCPUs, summing to 59 min.", "Together these used 65 vCPU-hours.", "These runs were for 4 cuts of its faces together."]}}